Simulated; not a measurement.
{"formula": "Ag2BeGeO4", "space_group": "I-4", "property": "large polarons", "method": {"name": "r²SCAN, by Fröhlich's model and Feynman's solution of it, from the band masses, the Born charges and the vibrations at Γ", "program": "dft", "known_error": "In our tests on six simple semiconductors and halides, the electrons' coupling lay within 20% of the value that follows from measurements in five (listed by Devreese, arXiv:cond-mat/0004497) and was half of it in CuCl (whose measured phonon we took from memory), and holes, edges of d or f bands and compounds of Pb, Bi or Po weren't tested."}, "notes": ["Masses are in electron masses, at the polar phonons' energy from each band edge, and α is the Fröhlich coupling. The model leaves out short-range forces, which can trap a carrier whatever its α.", "Here k is in the reciprocal vectors of the cell that is given.", "The remaining notes are on the crystal's structure and ground state.", "r²SCAN puts Cu's and Ag's filled d levels too high, so such a compound's gap is typically 0.8 to 1.5 eV too narrow, and can close."], "caution": "Some of these results are doubtful; see the notes after them.", "values": {"electron_frohlich_coupling": 1.34, "electron_polaron_binding_meV": 70, "electron_polaron_mass_m_e": 0.42, "hole_frohlich_coupling": 5.19, "hole_polaron_binding_meV": 280, "hole_polaron_mass_m_e": null, "mean_longitudinal_polar_phonon_meV": 51}, "structure": {"cell": {"a": 4.955, "c": 7.67}, "sites": [["Ag", "2a", 0, 0, 0], ["Ag", "2c", 0, 0.5, 0.25], ["Be", "2b", 0, 0, 0.5], ["Ge", "2d", 0, 0.5, 0.75], ["O", "8g", 0.134, 0.2408, 0.6194]], "relaxed_in": "r²SCAN", "starting_structure": "a calculated one from the Alexandria database"}, "ground_state": {"method": "r²SCAN", "program": "dft", "energy_above_hull_meV_per_atom": 19, "magnetic_order": "none"}, "notes_on_the_results": {"notes": ["ε∞ is 4.34 and ε₀ is 10.4, and 1/ε∞ − 1/ε₀, as a mean over directions, is 0.134. The longitudinal polar modes that screen most lie between 13 and 105 meV. One mean stands for them only roughly.", "Electrons, at Γ: the conductivity mass is 0.33, and α uses ⟨√m⟩² = 0.33. Summed over the polar modes, α is 1.34, and with a mean phonon of 51 meV the length √(ħ/2mω) is 15.0 Å. The polaron is bound by 70.4 meV, and its mass is 0.42.", "Holes, at the zone-boundary point k = (0.5, 0, 0.5): the conductivity mass is 3.2, and α uses ⟨√m⟩² = 4.5. Summed over the polar modes, α is 5.19, and with a mean phonon of 50 meV the length √(ħ/2mω) is 4.1 Å. The polaron is bound by 280 meV, and its mass is 61. With the band's anisotropy, the coupling is taken to add to the polaron's mass as α = 7.37 would in a round band. By direction and band, the masses run from about 1.4 to 66 or more, so one mass stands for them only roughly. The polaron's mass counts as no value, since at so strong a coupling it rises steeply with any error in α, and the carrier may trap itself.", "With so narrow a calculated gap, ε∞ and a light band's mass can be far off, and the polarons' values with them."]}, "run_times": {"this_property": ["r²SCAN DFPT Γ-point phonons, permittivity and Born charges with their ground state (8 atoms, 245 k-points, further k-points of its own for the field's response): 74 s on 4 vCPUs (AMD EPYC 9R45).", "r²SCAN single point with band energies, 2 runs (8 atoms, 5×5×5 k-mesh): 11 s (bands at 49 k-points) and 20 s (bands at 189 k-points) on 4 vCPUs (AMD EPYC).", "Together these used 7.0 vCPU-minutes."]}}